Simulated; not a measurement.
{"formula": "CaMg2Au", "space_group": "Cmcm", "property": "electric field gradients and quadrupole couplings", "method": {"name": "r²SCAN", "program": "dft", "known_error": "These runs use's own PAW data, which differ from the ground state's."}, "notes": ["The gradients are for atoms at rest. Vzz is the tensor's principal value of largest size. A coupling is the size of eQVzz/h, for the isotope's tabulated quadrupole moment Q (Stone, IAEA, INDC(NDS)-0833, 2021).", "Spin–orbit coupling is left out, which can move the gradients at and beside Au. In our tests it moved some heavy elements' by next to nothing, and Bi's in Bi₂Se₃ by over half."], "caution": "Some of these results are doubtful; see the notes after them.", "structure": {"cell": {"a": 4.305, "b": 10.709, "c": 8.279}, "sites": [["Ca", "4c", 0, 0.057, 0.25], ["Mg", "8f", 0, 0.3457, 0.0561], ["Au", "4c", 0, 0.7691, 0.25]], "relaxed_in": "r²SCAN", "starting_structure": "a calculated one from the Materials Cloud three-dimensional crystals database, as copied in the data set Massive Atomic Diversity"}, "values": {"sites": {"Ca": {"Vzz_1e21_V_per_m2": 2.45, "asymmetry": 0.6, "isotope": "43Ca", "quadrupole_coupling_size_MHz": 2.41, "highest_NQR_line_MHz": 0.497}, "Mg": {"Vzz_1e21_V_per_m2": -0.95, "asymmetry": 0.94, "isotope": "25Mg", "quadrupole_coupling_size_MHz": 4.58, "highest_NQR_line_MHz": 1.22}, "Au": {"Vzz_1e21_V_per_m2": -11.7, "asymmetry": 0.89, "Vzz_axis": "along c", "isotope": "197Au", "quadrupole_coupling_size_MHz": 154, "highest_NQR_line_MHz": 86.7}}}, "ground_state": {"method": "r²SCAN", "program": "dft", "energy_above_hull_meV_per_atom": 0, "magnetic_order": "none"}, "notes_on_the_results": {"notes": ["By Löwdin's projections in the DFT code, Au's d orbitals hold 9.78 electrons, and dxy + dx²−y² − (dxz + dyz)/2 − dz² is −0.01, with z along the axis of Vzz. These counts move charge from anions to cations, so they compare only between sites with like neighbours, and to about 0.03 electron. A positive imbalance makes Vzz more positive, but uneven p orbitals, which aren't counted, often outweigh it.", "The gradient at Au is less sure than the known error says. Those of linear gold(I) were 11 to 38% too small, and those of square-planar gold(III) up to 1.9 mm/s off, most of all where the measured one is near zero.", "At Ca and Mg, a coarser mesh of k-points may change the gradient by up to a quarter, or by 0.04 × 10²¹ V/m² where it is small.", "Where the asymmetry is near 1, Vzz's sign and axis say little."]}, "run_times": {"this_property": ["r²SCAN single point with electric field gradients (8 atoms, 2,000 k-points): 84 s on 4 vCPUs (Intel Xeon).", "r²SCAN single point with electric field gradients on a coarser k-mesh as a check (8 atoms, 1,024 k-points): 43 s on 4 vCPUs (Intel Xeon).", "r²SCAN single point (8 atoms, 480 k-points): 36 s on 4 vCPUs (AMD EPYC).", "Together these used 11 vCPU-minutes."]}}